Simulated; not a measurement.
{"formula": "CdInSbTe", "space_group": "R3m", "property": "Mössbauer parameters", "of": {"nucleus": "121Sb"}, "method": {"name": "r²SCAN+rVV10", "program": "dft", "known_error": "In our tests its isomer shifts missed 16 measured ones by 0.5 mm/s on average, and its quadrupole couplings missed 83 measured ones of various elements, three of them Sb's, by 10% in the median."}, "notes": ["The parameters are for atoms at rest. The coupling is eQVzz, for a tabulated quadrupole moment Q of −543 mb (Stone, IAEA, INDC(NDS)-0833, 2021).", "The isomer shift is against InSb, from the density at the nucleus by a straight line that is fitted to measured shifts. In our tests that line put InSb itself at +0.47 mm/s, and not at zero. How well it ranks similar crystals hasn't been tested.", "Spin–orbit coupling is left out, which can move the gradients at and beside In, Sb and Te. In our tests it moved some heavy elements' by next to nothing, and Bi's in Bi₂Se₃ by over half.", "The remaining notes are on the crystal's structure and ground state.", "The ground state's two gaps alone don't show whether spin–orbit coupling has inverted the bands.", "Without spin–orbit coupling, a narrow gap in r²SCAN+rVV10 of a compound of Sb, Te, Hg or Tl can be too wide as well as too narrow.", "With spin–orbit coupling a gap in r²SCAN+rVV10 is usually too narrow, unless the bands are inverted, so it needn't be nearer the real one than the gap without."], "structure": {"cell": {"a": 4.605, "c": 22.667}, "sites": [["Cd", "3a", 0, 0, 0], ["In", "3a", 0, 0, 0.4961], ["Sb", "3a", 0, 0, 0.123], ["Te", "3a", 0, 0, 0.6218]], "relaxed_in": "r²SCAN+rVV10", "starting_structure": "a calculated one, made by putting other elements into a structure from the Materials Project or the Crystallography Open Database and relaxing it with the learned potential PET-OMat"}, "values": {"sites": {"Sb": {"isomer_shift_mm_per_s": 0.61, "quadrupole_coupling_mm_per_s": 3.34, "Vzz_1e21_V_per_m2": -7.62, "asymmetry": 0, "Vzz_axis": "along c (towards a neighbouring Cd)"}}}, "ground_state": {"method": "r²SCAN+rVV10", "program": "dft", "energy_above_hull_meV_per_atom": 17, "magnetic_order": "none"}, "notes_on_the_results": {"notes": ["By Löwdin's projections, Sb's valence shell holds 1.53 s and 3.75 p electrons, of which the p orbital along the axis of Vzz holds 1.41 electrons, and the two across it 1.17 each on average. These counts move charge from anions to cations, so they compare only between sites with like neighbours, and to about 0.03 electron. They can explain a change of tens of percent in a gradient, but no smaller one. In a few test crystals an s electron was worth about −19 mm/s of shift, and a p electron +1."]}, "run_times": {"this_property": ["r²SCAN+rVV10 single point with electric field gradients (4 atoms, 256 k-points): 9 s on 4 vCPUs (AMD EPYC).", "r²SCAN+rVV10 single point (4 atoms, 256 k-points): 9 s on 4 vCPUs (AMD EPYC).", "Together these used 72 vCPU-seconds."]}}